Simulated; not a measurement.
{"material": "amorphous SiO₂/largely crystalline HfO₂ with an oxide layer of 50% Lu and 50% Mg", "family": "dipole layers between amorphous silica and largely crystalline hafnia", "design": {"dopant": "Mg", "codopant": "Lu", "share": 50}, "added_cations_1e14_per_cm2": {"Lu": 3.63, "Mg": 3.63}, "method": "Learned potentials made this structure. NEP89 quenched the two films, and PET-MAD relaxed them, and then, with every mass set to 25 u, melted the middle of the stack at 5000 K, held it at 3200 K for 4.5 ps, cooled it to 1400 K in 9 ps and then to 100 K, and relaxed it. r²SCAN at 500 eV (PAW, Γ point, dipole correction) then relaxed it for up to 12 steps, towards 0.12 eV/Å. Atoms tagged 0 stayed where the potentials put them, and those tagged 2 moved as one body. The undoped stacks' and crystalline oxides' values were calculated beforehand in the DFT code, with the same PAW files. A threshold shift is the vacuum step of a blank, which is the same stack with a layer of HfO₂, less this stack's.", "check_against_measurements": "This method missed its check: for six elements, differences between mean shifts were 0.32 V off, where 0.25 was allowed and predicting no change gives 0.44. That supports a large change's direction, and not its size. The other quantities are unchecked. No measured shift was compared for Lu.", "limits": "There is no silicon channel, gate metal or fixed charge, and the layer was put at the interface by hand. The potentials have no explicit long-range electrostatics. PET-MAD's energies favour large dipoles more than r²SCAN's do, so it probably exaggerates differences between layers. The slab's free faces can set its gap. The melt's height is fixed by an assumed volume for each oxide, which the added thickness mostly repeats.", "note": "This is one small glass. Its step scatters from glass to glass by 0.6 to 1.2 V, depending on the layer, so only the mean of many is a prediction. A state's shares are as the DFT code divides it among the atoms, and another division would give other shares.", "zero_of_the_shifts": "The blank only adds HfO₂ to HfO₂, which should shift nothing, yet its vacuum step lies 0.26 ± 0.05 V from that of the stack with no layer, for an unknown cause. So the zero of these shifts is unsure by about that much, and those from the blank were mostly more negative than the measured ones.", "threshold_shift_of_all_cells_V": {"mean": -0.289, "standard_error": 0.077, "cells": 128, "mean_from_the_stack_with_no_layer": -0.025}, "r2SCAN": {"vacuum_step_hafnia_less_silica_eV": -1.597, "slab_gap_eV": 3.982, "highest_filled_state_shares": {"Si": 0.01, "O": 0.89, "Hf": 0.01, "Lu": 0.08, "Mg": 0.01}, "lowest_empty_state_shares": {"Si": 0.0, "O": 0.39, "Hf": 0.61, "Lu": 0.0, "Mg": 0.0}, "threshold_shift_V": -0.019, "largest_force_left_eV_per_angstrom": 0.112, "dopants": {"Lu": {"effective_coordination_number": 4.87, "oxygen_bond_angstrom": 2.212, "share_of_its_oxygens_on_Si": 0.6, "share_of_its_oxygens_on_Hf": 0.33}, "Mg": {"effective_coordination_number": 3.68, "oxygen_bond_angstrom": 1.986, "share_of_its_oxygens_on_Si": 0.79, "share_of_its_oxygens_on_Hf": 0.21}}, "Si_O_Si_bridges": 40, "oxygens_on_one_Si": 16, "O_O_bonds": 0}, "structure_from_the_learned_potentials": {"cell_angstrom": [10.5, 10.5, 28.0], "elements": "Si O Si O O O O O O Si O O O O Si Si O Si O Si O O O O Si O Si Si O O Si O O Si Si Si O O O Si O Si O O O Si Si Si Si O O O O O O O O O O O Si Si O O Si O O Si O O O O Hf O O O O O O O O O O O Hf Hf Hf O Hf O O O O O Hf Hf O O Hf O Hf O O O Hf O O O O Hf Hf O O Hf O O O O Hf Hf O O Hf Hf O O Hf O O Hf O O O Hf Hf O O O Hf O Hf O Hf O Lu O O O Lu O O Lu O Mg Lu O Mg O Mg O O Mg", "tags": "111010101100101011100001100001100000100110101101111001101110001000011100111121222112111212221112212122221211222122212111211211122111122112212222111111111111111111", "positions_angstrom": [[5.477, 8.277, 11.685], [10.379, 0.758, 9.951], [3.57, 7.971, 14.129], [9.895, 1.526, 5.959], [5.662, 3.35, 12.494], [2.95, 8.216, 5.237], [4.116, 8.66, 12.603], [3.954, 6.67, 8.661], [8.779, 1.646, 11.859], [9.03, 0.465, 10.8], [7.539, 0.433, 5.19], [5.524, 9.154, 5.162], [1.418, 7.281, 11.636], [8.316, 4.594, 7.602], [8.286, 8.624, 12.479], [4.426, 3.384, 8.484], [0.614, 3.88, 12.565], [7.262, 4.338, 8.827], [1.653, 2.531, 10.336], [0.412, 2.685, 6.502], [1.203, 8.597, 7.148], [1.874, 0.763, 8.126], [1.94, 2.366, 6.085], [7.281, 5.681, 9.823], [7.446, 6.072, 11.374], [10.326, 4.081, 5.937], [7.068, 9.426, 5.632], [8.041, 10.284, 8.231], [0.317, 2.795, 8.13], [5.146, 8.557, 10.105], [1.609, 2.76, 11.952], [9.375, 7.399, 7.182], [2.1, 6.208, 6.731], [9.219, 7.242, 5.565], [4.06, 9.236, 5.891], [2.875, 1.327, 6.936], [1.482, 1.253, 12.615], [3.12, 4.274, 8.156], [8.546, 5.795, 5.24], [9.527, 0.871, 15.631], [6.743, 9.151, 12.191], [1.636, 7.568, 5.958], [5.954, 6.694, 11.93], [5.764, 4.244, 8.131], [7.579, 3.11, 9.757], [4.434, 2.676, 11.659], [8.265, 1.59, 6.067], [4.04, 8.256, 8.928], [1.399, 7.539, 10.09], [4.486, 3.086, 10.085], [7.864, 10.356, 9.834], [0.289, 7.352, 5.032], [3.415, 0.221, 5.892], [7.836, 4.869, 12.404], [2.614, 8.611, 9.676], [9.588, 9.929, 7.896], [3.081, 3.418, 12.372], [4.299, 1.11, 11.827], [9.369, 9.769, 11.923], [7.849, 1.303, 7.646], [10.303, 8.498, 7.945], [2.657, 5.803, 8.206], [1.544, 6.102, 9.323], [7.112, 9.356, 7.264], [8.732, 4.411, 6.058], [4.313, 8.902, 7.442], [8.168, 8.371, 5.03], [0.928, 1.692, 9.139], [1.947, 8.002, 14.154], [0.029, 8.17, 9.506], [4.19, 2.051, 7.582], [7.878, 3.098, 5.566], [4.186, 9.579, 17.136], [8.055, 0.304, 15.875], [0.706, 5.92, 19.246], [2.258, 8.489, 17.132], [0.761, 4.24, 22.969], [9.622, 6.124, 17.11], [4.262, 4.24, 22.969], [0.762, 9.489, 22.969], [9.514, 1.831, 20.96], [4.203, 0.667, 19.38], [2.61, 0.507, 17.318], [7.762, 9.488, 22.968], [7.511, 9.874, 17.523], [4.318, 4.573, 17.553], [5.999, 7.264, 18.792], [4.263, 9.488, 22.969], [2.48, 7.208, 18.806], [6.013, 9.806, 21.149], [6.011, 1.833, 20.96], [9.513, 9.805, 21.148], [10.172, 1.09, 17.137], [4.19, 8.968, 15.224], [0.778, 4.607, 17.512], [2.512, 8.338, 22.54], [4.259, 7.048, 22.907], [4.428, 4.092, 15.515], [9.513, 3.089, 22.542], [9.25, 3.602, 17.711], [4.263, 5.673, 21.439], [7.764, 4.239, 22.97], [7.765, 7.047, 22.91], [4.264, 1.799, 22.916], [9.512, 7.333, 18.797], [2.512, 4.558, 21.151], [5.897, 5.939, 17.241], [4.294, 5.913, 19.297], [9.513, 4.553, 21.147], [6.013, 3.088, 22.542], [9.513, 8.338, 22.54], [0.757, 8.448, 19.16], [0.762, 7.047, 22.913], [4.264, 0.426, 21.444], [2.507, 7.084, 20.955], [10.358, 6.225, 14.022], [0.763, 1.798, 22.915], [2.552, 3.257, 17.224], [7.722, 4.89, 17.232], [0.884, 9.844, 17.704], [2.514, 1.836, 20.961], [4.207, 8.392, 18.798], [9.713, 2.065, 18.879], [2.512, 3.09, 22.544], [0.786, 0.648, 19.318], [0.043, 10.271, 14.95], [2.592, 1.952, 18.81], [6.014, 4.556, 21.151], [6.013, 7.082, 20.957], [5.837, 1.864, 18.854], [7.783, 5.914, 19.167], [2.55, 5.763, 17.384], [7.818, 0.923, 19.077], [7.764, 0.423, 21.442], [0.762, 5.675, 21.439], [5.735, 0.527, 17.358], [7.775, 8.468, 19.05], [7.763, 1.797, 22.911], [0.764, 0.426, 21.442], [9.591, 8.855, 17.204], [7.765, 5.673, 21.44], [9.516, 7.081, 20.957], [6.012, 8.338, 22.539], [2.514, 9.81, 21.152], [5.717, 4.927, 14.038], [6.404, 3.445, 17.76], [8.468, 7.315, 11.531], [4.246, 3.164, 19.037], [1.664, 5.958, 13.154], [6.096, 8.559, 17.15], [0.847, 4.215, 15.498], [10.287, 8.024, 15.099], [3.966, 6.4, 13.968], [2.987, 10.397, 12.286], [9.533, 4.299, 14.165], [7.589, 4.761, 15.226], [10.158, 0.821, 13.183], [9.538, 2.108, 14.602], [2.613, 3.396, 15.315], [8.57, 8.385, 14.012], [0.869, 3.187, 19.052], [7.459, 3.055, 11.615]]}, "structure_after_r2SCAN": {"cell_angstrom": [10.5, 10.5, 28.0], "elements": "Si O Si O O O O O O Si O O O O Si Si O Si O Si O O O O Si O Si Si O O Si O O Si Si Si O O O Si O Si O O O Si Si Si Si O O O O O O O O O O O Si Si O O Si O O Si O O O O Hf O O O O O O O O O O O Hf Hf Hf O Hf O O O O O Hf Hf O O Hf O Hf O O O Hf O O O O Hf Hf O O Hf O O O O Hf Hf O O Hf Hf O O Hf O O Hf O O O Hf Hf O O O Hf O Hf O Hf O Lu O O O Lu O O Lu O Mg Lu O Mg O Mg O O Mg", "tags": "111010101100101011100001100001100000100110101101111001101110001000011100111121222112111212221112212122221211222122212111211211122111122112212222111111111111111111", "positions_angstrom": [[5.54, 8.17, 11.628], [10.368, 0.774, 9.934], [3.659, 7.744, 14.007], [9.895, 1.526, 5.959], [5.727, 3.123, 12.433], [2.95, 8.216, 5.237], [4.136, 8.47, 12.474], [3.954, 6.67, 8.661], [8.788, 1.554, 11.869], [9.03, 0.416, 10.777], [7.539, 0.433, 5.19], [5.524, 9.154, 5.162], [1.502, 7.271, 11.646], [8.316, 4.594, 7.602], [8.331, 8.523, 12.42], [4.426, 3.384, 8.484], [0.69, 3.657, 12.364], [7.264, 4.302, 8.798], [1.799, 2.458, 10.231], [0.412, 2.685, 6.502], [1.203, 8.597, 7.148], [1.874, 0.763, 8.126], [1.94, 2.366, 6.085], [7.323, 5.656, 9.741], [7.515, 5.996, 11.287], [10.326, 4.081, 5.937], [7.068, 9.426, 5.632], [8.041, 10.284, 8.231], [0.317, 2.795, 8.13], [5.229, 8.517, 10.054], [1.702, 2.521, 11.85], [9.375, 7.399, 7.182], [2.1, 6.208, 6.731], [9.219, 7.242, 5.565], [4.06, 9.236, 5.891], [2.875, 1.327, 6.936], [1.578, 0.961, 12.334], [3.12, 4.274, 8.156], [8.546, 5.795, 5.24], [9.787, 0.66, 15.448], [6.787, 9.048, 12.162], [1.636, 7.568, 5.958], [6.03, 6.594, 11.847], [5.764, 4.244, 8.131], [7.58, 3.053, 9.694], [4.5, 2.472, 11.588], [8.265, 1.59, 6.067], [4.083, 8.249, 8.922], [1.426, 7.548, 10.111], [4.489, 3.109, 10.088], [7.846, 10.333, 9.826], [0.289, 7.352, 5.032], [3.415, 0.221, 5.892], [7.867, 4.757, 12.279], [2.684, 8.656, 9.758], [9.588, 9.929, 7.896], [3.154, 3.103, 12.455], [4.362, 0.897, 11.542], [9.398, 9.668, 11.833], [7.849, 1.303, 7.646], [10.303, 8.498, 7.945], [2.657, 5.803, 8.206], [1.552, 6.129, 9.317], [7.112, 9.356, 7.264], [8.732, 4.411, 6.058], [4.313, 8.902, 7.442], [8.168, 8.371, 5.03], [0.929, 1.678, 9.112], [2.047, 7.658, 14.182], [0.077, 8.204, 9.508], [4.19, 2.051, 7.582], [7.878, 3.098, 5.566], [4.423, 9.362, 16.942], [8.287, 0.188, 15.691], [0.935, 5.665, 18.929], [2.516, 8.257, 16.945], [1.002, 3.978, 22.678], [9.863, 5.969, 16.777], [4.503, 3.978, 22.678], [1.002, 9.227, 22.679], [9.754, 1.568, 20.669], [4.432, 0.402, 19.082], [2.827, 0.271, 17.039], [8.003, 9.226, 22.678], [7.748, 9.641, 17.274], [4.551, 4.344, 17.272], [6.233, 7.024, 18.514], [4.504, 9.226, 22.678], [2.721, 6.967, 18.542], [6.254, 9.544, 20.859], [6.251, 1.571, 20.669], [9.754, 9.543, 20.858], [10.464, 0.88, 16.918], [4.38, 8.715, 15.052], [1.051, 4.384, 17.187], [2.752, 8.076, 22.249], [4.5, 6.786, 22.616], [4.684, 3.866, 15.286], [9.754, 2.827, 22.251], [9.542, 3.395, 17.385], [4.504, 5.411, 21.148], [8.005, 3.977, 22.679], [8.006, 6.785, 22.619], [4.504, 1.537, 22.626], [9.741, 7.106, 18.53], [2.753, 4.296, 20.86], [6.136, 5.703, 16.96], [4.541, 5.654, 19.023], [9.754, 4.291, 20.856], [6.254, 2.826, 22.252], [9.754, 8.076, 22.25], [0.977, 8.206, 18.912], [1.003, 6.785, 22.623], [4.505, 0.164, 21.153], [2.747, 6.822, 20.665], [10.343, 6.036, 13.706], [1.004, 1.536, 22.624], [2.726, 3.012, 16.878], [7.961, 4.65, 16.978], [1.12, 9.602, 17.451], [2.755, 1.574, 20.67], [4.461, 8.138, 18.577], [9.966, 1.87, 18.608], [2.753, 2.828, 22.253], [1.022, 0.413, 19.051], [0.23, 9.995, 14.775], [2.811, 1.712, 18.497], [6.254, 4.294, 20.86], [6.254, 6.819, 20.667], [6.08, 1.615, 18.57], [8.044, 5.663, 18.889], [2.816, 5.532, 17.118], [8.062, 0.677, 18.81], [8.004, 0.161, 21.151], [1.003, 5.413, 21.149], [5.972, 0.3, 17.082], [7.993, 8.224, 18.811], [8.003, 1.535, 22.621], [1.005, 0.164, 21.152], [9.777, 8.662, 17.002], [8.006, 5.41, 21.149], [9.756, 6.819, 20.667], [6.253, 8.076, 22.249], [2.754, 9.548, 20.861], [5.904, 4.805, 13.847], [6.698, 3.211, 17.555], [8.533, 7.234, 11.45], [4.466, 2.897, 18.696], [1.751, 5.732, 13.062], [6.33, 8.328, 16.898], [1.188, 4.213, 15.103], [10.368, 7.722, 14.946], [4.083, 6.182, 13.791], [3.021, 10.085, 11.675], [9.668, 4.071, 13.932], [7.782, 4.503, 15.004], [10.334, 0.556, 13.042], [9.893, 1.911, 14.452], [2.886, 3.199, 14.937], [8.624, 8.261, 13.943], [1.124, 2.963, 18.764], [7.486, 2.935, 11.535]]}, "run_times": ["melt and quench of 2 cells with the learned potential PET-MAD, 64 runs (162 atoms): 2,270 to 4,951 s each on 4 vCPUs (AMD EPYC, Intel Xeon).", "r²SCAN relaxation, 128 runs (162 atoms): 87 to 965 s each on 16 vCPUs (AMD EPYC, Intel Xeon).", "HSE06 single point, 4 runs (162 atoms): 624 to 1,263 s each on 16 vCPUs (AMD EPYC, Intel Xeon)."]}